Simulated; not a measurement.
{"formula": "Bi2SnS4", "space_group": "C2/m", "property": "band gap", "method": {"name": "HSE06, without phonons or spin–orbit coupling, but for the values that name the coupling", "program": "dft", "known_error": "In our tests on 56 compounds of Tl, Pb or Bi, HSE06 without spin–orbit coupling missed the measured gap by 0.5 eV on average, and was usually too wide."}, "notes": ["HSE06's band edges were sought on its k-mesh, at points where the ground state's bands lie at or near their edges, and where its own levels pointed to a narrower gap. So a place that symmetry doesn't fix is usually taken from those bands, and is only rough.", "The change that spin–orbit coupling makes to the gap is from HSE06 made self-consistent with it.", "The gap with the coupling is the one to compare with measurement.", "In our tests on 16 gaps under 4 eV, HSE06 with the coupling was 0.2 eV narrower than measured on average, and it can be 1 eV narrower in an ionic crystal.", "Coordinates of k are in the reciprocal axes of the conventional cell.", "The remaining notes are on the crystal's structure and ground state.", "The ground state's two gaps alone don't show whether spin–orbit coupling has inverted the bands."], "caution": "Some of these results are doubtful; see the notes after them.", "values": {"band_gap_eV": 1.07, "gap_type": "indirect", "valence_top_at": "near k = (0.9, 0, −0.39)", "conduction_bottom_at": "Γ", "least_direct_gap_eV": 1.14, "least_direct_gap_at": "zone-boundary point k = (1, 0, −0.5)", "band_gap_with_spin_orbit_eV": 0.46, "least_direct_gap_with_spin_orbit_eV": 0.74}, "measured": ["Measured on SnBi2S4 (hexagonal): band gap 0.54 eV."], "structure": {"cell": {"a": 13.392, "b": 3.996, "c": 14.952, "beta": 116.84}, "sites": [["Bi", "4i", 0.2103, 0, 0.3654], ["Bi", "4i", 0.3456, 0, 0.145], ["Sn", "2a", 0, 0, 0], ["Sn", "2c", 0, 0, 0.5], ["S", "4i", -0.0005, 0, 0.8117], ["S", "4i", 0.1905, 0, 0.6931], ["S", "4i", 0.3308, 0, 0.9591], ["S", "4i", 0.389, 0, 0.5583]], "relaxed_in": "r²SCAN+rVV10", "starting_structure": "a calculated one from the Open Quantum Materials Database"}, "ground_state": {"method": "r²SCAN+rVV10", "program": "dft", "energy_above_hull_meV_per_atom": 45, "band_gap_eV": 0.8, "band_gap_with_spin_orbit_eV": 0.22, "magnetic_order": "none"}, "notes_on_the_results": {"notes": ["In so narrow a gap the coupling may have inverted the bands, which this calculation doesn't check.", "The remaining notes are on the crystal's structure and ground state.", "Another structure of this formula, one built by analogy with a form of PbBi₂S₄, in space group Pnma, lies 23 meV per atom below the crystal."]}, "run_times": {"this_property": ["HSE06 single point with band energies (14 atoms, 54 k-points, bands at 10 k-points): 26 s on 32 vCPUs (Intel Xeon).", "HSE06 single point with band energies, 2 runs (14 atoms): 18 s (15 k-points, bands at 11 k-points) and 25 s (36 k-points, bands at 9 k-points) on 16 vCPUs (AMD EPYC).", "HSE06+SOC single point with band energies, 2 runs (14 atoms, 36 k-points): 93 s (bands at 3 k-points) and 1.7 min (bands at 5 k-points) on 32 vCPUs (AMD EPYC).", "Together these used 2.2 vCPU-hours."]}}